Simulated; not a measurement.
{"material": "amorphous Zr₆₉Si₂₆Hf₅ oxide", "nominal_atomic_percent": {"Hf": 1.67, "O": 66.67, "Si": 8.67, "Zr": 23.0}, "how_its_cells_were_made": "The learned potential PET-MAD-S 1.6 cooled 6 melts of about 100 atoms (starting temperature 3600 to 4300 K) at 79 to 95 K/ps, with its pressure corrected to DFT's, to 45% of their starting temperature, and then to 300 K in a few ps. VASP, in r²SCAN+rVV10 without spin, then relaxed each glass's atoms and volume at 0 K. Springs kept the hot anions from pairing. So fast a quench leaves more disorder than a real glass has, and the composition may really crystallise or unmix.", "cell": "Number 1 of 6. One cell's values scatter about the glass's.", "atoms_in_the_cell": {"Hf": 2, "O": 68, "Si": 9, "Zr": 23}, "structure": {"method": "A learned potential's quench, last relaxed in r²SCAN+rVV10 by our DFT code.", "cubic_cell_side_angstrom": 11.294, "positions_angstrom": {"Hf": [[4.08, 9.24, 8.23], [9.97, 7.04, 8.15]], "O": [[9.41, 4.88, 7.64], [1.06, 1.3, 5.13], [9.09, 4.38, 4.84], [4.38, 2.46, 7.85], [8.11, 10.3, 8.64], [11.24, 3.71, 9.23], [9.07, 10.14, 6.03], [9.83, 1.83, 7.14], [0.32, 10.86, 7.26], [6.44, 2.45, 5.66], [6.86, 0.84, 3.68], [2.87, 8.11, 5.16], [0.59, 8.86, 11.2], [10.86, 2.09, 0.31], [2.02, 8.8, 7.55], [10.97, 10.16, 4.37], [7.18, 5.14, 6.2], [0.23, 0.01, 1.88], [4.97, 0.21, 1.59], [4.14, 6.69, 0.3], [2.45, 1.02, 2.87], [8.76, 1.61, 10.06], [2.71, 1.31, 10.78], [11.01, 8.21, 6.65], [7.16, 7.51, 0.07], [6.88, 10.99, 11.0], [3.06, 7.5, 9.33], [3.32, 5.48, 3.07], [1.65, 9.37, 2.98], [7.29, 2.78, 8.3], [2.19, 5.67, 5.32], [5.28, 1.64, 10.22], [8.74, 0.73, 1.29], [4.57, 4.49, 5.38], [4.09, 4.32, 10.74], [7.2, 9.24, 2.14], [10.21, 8.95, 2.39], [10.47, 11.05, 10.58], [8.84, 7.07, 3.48], [6.79, 9.0, 6.56], [0.22, 7.21, 4.15], [3.34, 5.16, 8.1], [1.9, 3.39, 1.39], [2.43, 3.33, 4.2], [6.94, 0.3, 6.95], [5.97, 5.36, 8.35], [4.46, 7.46, 6.97], [2.97, 10.11, 0.89], [6.14, 7.08, 4.96], [7.13, 3.93, 3.13], [5.12, 10.33, 4.02], [9.04, 6.8, 6.12], [6.8, 6.49, 2.18], [4.16, 8.35, 2.89], [5.45, 10.57, 9.03], [8.11, 7.59, 8.53], [5.18, 9.12, 11.29], [3.76, 1.27, 5.05], [1.9, 7.0, 1.44], [1.57, 5.37, 10.58], [0.7, 6.08, 8.1], [3.03, 10.01, 9.75], [10.33, 6.14, 9.91], [9.56, 1.48, 4.32], [4.45, 10.19, 6.47], [9.18, 8.84, 11.03], [10.83, 8.92, 8.92], [5.63, 7.91, 9.01]], "Si": [[3.22, 4.68, 4.53], [2.37, 1.74, 4.37], [7.8, 10.19, 7.03], [10.58, 9.45, 10.49], [0.36, 5.25, 9.53], [8.82, 5.17, 6.19], [0.13, 10.01, 2.79], [9.69, 1.01, 0.01], [0.5, 9.34, 7.55]], "Zr": [[3.69, 2.69, 9.69], [9.45, 2.96, 8.57], [5.51, 0.51, 5.41], [3.5, 10.5, 2.74], [5.62, 3.75, 7.0], [4.45, 6.04, 9.53], [10.61, 0.53, 5.71], [2.07, 7.29, 3.51], [7.92, 2.52, 4.27], [8.56, 7.9, 1.58], [7.0, 11.22, 1.84], [2.68, 5.14, 0.95], [6.92, 0.91, 9.1], [4.79, 8.59, 5.1], [2.48, 8.4, 11.13], [10.03, 8.27, 4.72], [4.46, 11.05, 10.89], [5.46, 7.73, 1.4], [6.59, 7.03, 7.2], [7.32, 5.72, 3.91], [1.33, 1.54, 1.03], [2.43, 6.69, 7.07], [7.05, 9.02, 10.03]]}}, "density": {"method": "The volume that VASP's r²SCAN+rVV10 gave after the learned potential's quench.", "known_error": "It was 4% from the measured density (root mean square) in 45 oxide glasses and dense films.", "g_per_cm3": 4.38}, "thermal_conductivity": {"method": "Calculated by the harmonic theory of Allen and Feldman, in r²SCAN+rVV10 without spin, by our plane-wave PAW DFT code. That relaxed the cell's atoms again at its volume, to 0.003 eV/Å, and found its force constants by perturbation theory, at 500 eV and Γ. They were interpolated to 4×4×4 wavevectors, with the long-ranged forces of the Born charges. A mode's diffusivity sums its couplings to the others by the heat flux, and we gave that sum's delta function a Gaussian's standard deviation of 1.2 meV, which is four spacings of the lower half of the modes. The modes have Bose–Einstein statistics, and the structure is frozen at every temperature. Anharmonicity, the long free paths of sound waves, any electrons' heat and a film's interfaces are left out.", "known_error": "It usually reads low, and it failed its check on films. For about 55 bulk oxide glasses at room temperature, it gave a median 0.8 of the measured value, and 0.65 to 1.1 for eight in ten. About a quarter of those were measured as diffusivities, which we multiplied by our own heat capacities. For 19 oxide and nitride films the median was 0.8 too, but that range was 0.5 to 1.6, and it predicted the changes between one laboratory's films no better than assuming none. In–Zn and In–Ga–Zn oxides read 0.45 to 0.75, and no oxide of Hf or Zr could be checked. Other temperatures are nearly unchecked, and the cold values can be much lower still, as Si₃N₄'s was at 100 K.", "cautions": ["Some of these results are doubtful; see the notes after them."], "at_300_k_w_per_m_k": 0.762, "along_x_y_and_z_at_300_k_w_per_m_k": [0.735, 0.793, 0.756], "by_temperature_w_per_m_k": {"100 K": 0.382, "150 K": 0.528, "200 K": 0.633, "250 K": 0.708, "300 K": 0.762, "400 K": 0.83, "500 K": 0.869, "600 K": 0.893}, "notes_on_the_results": {"cautions": ["In this cell, some interpolated modes away from Γ are imaginary, and are left out."]}}, "dielectric_response": {"method": "Perturbation theory in r²SCAN+rVV10 by our DFT code, on a shifted 2×2×2 mesh, with the ions' part from the harmonic modes at Γ. One soft mode can dominate that part in a cell.", "known_error": "These weren't themselves checked against measurements. In 356 oxide cells both constants were a median 2% above those of a method in VASP, whose static constant erred by about 25% against measured oxides. That one was 1.6 to 1.8 times too high for five of nine films with much La or Zr, and only 0.4 to 0.6 of the four highest measured constants, those of Nb₂O₅, SrTa₂O₆, LaLuO₃ and a bismuth borate.", "electronic_dielectric_constant": 3.61, "static_dielectric_constant": 15.0, "mean_born_charges_e": {"Hf": 4.65, "O": -2.26, "Si": 3.58, "Zr": 4.87}}, "run_times": ["r²SCAN+rVV10 relaxation, perturbation theory with a field and Allen–Feldman sums in our DFT code (102 atoms): 688 s on 16 vCPUs (AMD EPYC)."]}